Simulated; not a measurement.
{"formula": "BaSrZn", "space_group": "P4/mmm", "property": "plasma frequency and Fermi velocity", "method": {"name": "r²SCAN", "program": "The DFT code and BoltzTraP2 26.3.1", "known_error": "In our tests on 28 metals, its plasma frequencies missed the measured ones by 13% in the median and were mostly too high, most of all in the magnets Fe and FeSn, at 1.7 and 2.6 times the measured."}, "notes": ["BoltzTraP2 interpolated the bands from 312 irreducible k-points. The sums over the Fermi surface are at 300 K, without spin–orbit coupling. The plasma frequency is Drude's, unscreened. All electrons are taken to have one mean free path λ, which isn't calculated. Correlations that make electrons heavier are left out.", "These are the figures of the magnetic order that is given, and can change much with that order."], "caution": "The crystal's structure or ground state is in some doubt; see the notes after the results.", "values": {"plasma_frequency_eV": 3.11, "rms_fermi_velocity_1e5_m_per_s": 4.56, "resistivity_times_mean_free_path_1e-16_ohm_m2": 25.1, "lowest_plasma_frequency_eV": 1.89, "highest_plasma_frequency_eV": 3.56, "resistivity_times_mean_free_path_along_best_axis_1e-16_ohm_m2": 19.2, "resistivity_times_mean_free_path_along_worst_axis_1e-16_ohm_m2": 65.0}, "structure": {"cell": {"a": 4.053, "c": 14.873}, "sites": [["Ba", "2g", 0, 0, 0.3698], ["Sr", "2h", 0.5, 0.5, 0.1246], ["Zn", "1a", 0, 0, 0], ["Zn", "1d", 0.5, 0.5, 0.5]], "relaxed_in": "r²SCAN", "starting_structure": "a calculated one from the Open Quantum Materials Database"}, "ground_state": {"method": "r²SCAN", "program": "dft", "energy_above_hull_meV_per_atom": 7, "magnetic_order": "antiferromagnetic"}, "notes_on_the_results": {"notes": ["The plasma frequency is 3.56 eV in the ab plane and 1.89 along c, with a root mean square of 3.11. On their own k-mesh, these sums have 0.72 states per eV and atom at the Fermi level.", "The resistivity times λ is 19.2 × 10⁻¹⁶ Ω m² in the ab plane and 65.0 along c, with a harmonic mean of 25.1.", "The remaining notes are on the crystal's structure and ground state.", "Only some starts reach its moments, and DFT often gives such a metal moments that the real one lacks, so this one's may not be real."]}, "run_times": {"this_property": ["r²SCAN single point with band energies, 7 runs (12 atoms, 196 k-points, spin-polarised): from 35 s (bands at 28 k-points) to 4.1 min (bands at 135 k-points) on 16 vCPUs, summing to 12 min.", "BoltzTraP2, band interpolation and Boltzmann transport, 4 runs (12 atoms, 20 bands): from 3 s (28 irreducible k-points) to 6 s (312 irreducible k-points) on 4 vCPUs (Intel Xeon), summing to 20 s.", "Together these used 3.2 vCPU-hours."]}}